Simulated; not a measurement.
{"material": "amorphous Si₀.₉B₀.₁O₁.₁₉N₀.₅₁ on 4H-SiC", "family": "amorphous insulators on GaN and silicon carbide", "design": {"channel": "4H-SiC", "host": "Si", "guest": "B", "share": 0.1, "nitrogen": 0.3}, "what": "one cell of amorphous Si₀.₉B₀.₁O₁.₁₉N₀.₅₁", "formula": "B5N23O53Si40", "method": "Quenched from the melt with the learned potential PET-MAD, which also gave the vibrations, and relaxed with its cell in r²SCAN (our DFT code). The gap with vibrations is from one snapshot, so its difference from the gap at rest is noisy. A gap is at Γ. It passes over one filled level for every 20 anions, and up to as many empty ones that are spread over fewer than ten atoms. The optical permittivity is from r²SCAN in VASP.", "check_against_measurements": {"summary": "Barriers for holes were compared with 18 photoemission values from three groups, mostly of simple oxides on GaN. A change of insulator within one group's values was 0.63 eV off, against 1.03 eV for predicting no change, but among the metal oxides alone it was hardly better than predicting no change. Barriers for electrons failed the same check (1.6 eV off, no better than no change), and oxynitrides, the interface's own dipole and the other properties are unchecked.", "properties": {"barrier for holes": {"bar": "missed, with an error in a change of 0.63 eV, where 0.5 was allowed and predicting no change gives 1.03", "least_change_taken_as_resolved": "0.65 eV"}}, "failed": {"barrier for electrons": "an error in a change of 1.63 eV, against a bar of 0.50 and 1.60 for predicting no change"}}, "known_limit": "Against 12 measured cases on GaN and SiC, ten of this method's conduction edges were within about 0.8 eV, as often high as low. MgO's was about 3 eV too low, and that of an oxide of Al and Ti 1.5 eV too high. So a change in the barrier for electrons between insulators was no better than predicting none.", "caveats": ["By our own rule, a cell is partly crystallised if its cations' strongest Bragg peak is over half a perfect crystal's. Glassy ones have 0.15 to 0.4 of it, and some lie between.", "The hybrid's gaps of these glasses can miss those of real films by about 2 eV either way. Silica's is 9.9 eV against a measured 8.9 (Afanas'ev and Stesmans, 2000), and MgO's barriers on GaN are 2.3 eV for holes and 0.1 for electrons, against a measured 1.2 and 2.8 (Supardan and colleagues, 2019)."], "quench_ps": 13.8, "partly_crystallised": false, "density_g_cm3": 2.317, "optical_permittivity_zz": 2.569, "gap_ev": {"r2scan": 4.114, "hse06": 5.078, "dielectric_dependent_pbe0": 7.103, "dielectric_dependent_pbe0_with_vibrations": 6.682}, "cations": {"B": {"anions_around": 2.8, "median_bond_angstrom": 1.4}, "Si": {"anions_around": 4.05, "median_bond_angstrom": 1.645}}, "largest_force_left_ev_angstrom": 0.054, "structure_from_learned_potential": {"lattice_angstrom": [[11.935, 0.0, 0.0], [0.0, 11.935, 0.0], [0.0, 0.0, 11.935]], "sites_fractional": [["O", 0.174, 0.5403, 0.683], ["Si", 0.8808, 0.1339, 0.279], ["Si", 0.2191, 0.5058, 0.8073], ["B", 0.4957, 0.6628, 0.0376], ["Si", 0.828, 0.4107, 0.8185], ["O", 0.5173, 0.6227, 0.933], ["O", 0.2756, 0.0521, 0.1631], ["O", 0.9977, 0.9195, 0.012], ["O", 0.0397, 0.0295, 0.8247], ["Si", 0.1768, 0.3745, 0.3867], ["N", 0.9178, 0.2965, 0.8402], ["Si", 0.2281, 0.5537, 0.5575], ["O", 0.9315, 0.1254, 0.9909], ["N", 0.8805, 0.8435, 0.198], ["Si", 0.7142, 0.0235, 0.9498], ["Si", 0.2699, 0.8064, 0.5369], ["O", 0.1086, 0.9227, 0.2018], ["Si", 0.086, 0.145, 0.408], ["N", 0.7004, 0.8681, 0.2925], ["Si", 0.4159, 0.4339, 0.43], ["N", 0.4842, 0.5188, 0.3314], ["N", 0.1441, 0.2586, 0.4683], ["N", 0.5418, 0.9678, 0.3793], ["O", 0.1341, 0.5078, 0.0657], ["O", 0.1699, 0.8979, 0.5468], ["N", 0.7549, 0.0707, 0.2926], ["Si", 0.0567, 0.5194, 0.1952], ["O", 0.5316, 0.403, 0.6782], ["Si", 0.5541, 0.8742, 0.269], ["N", 0.3653, 0.5006, 0.5548], ["O", 0.7352, 0.9876, 0.0794], ["O", 0.3332, 0.816, 0.6563], ["Si", 0.3156, 0.0737, 0.0342], ["O", 0.5572, 0.8515, 0.5734], ["O", 0.299, 0.6442, 0.2957], ["O", 0.3746, 0.9561, 0.9986], ["N", 0.1749, 0.0315, 0.3833], ["O", 0.7839, 0.6299, 0.0539], ["Si", 0.1772, 0.6237, 0.3666], ["Si", 0.1244, 0.198, 0.6105], ["O", 0.4847, 0.6182, 0.7132], ["O", 0.4073, 0.1687, 0.0517], ["Si", 0.5441, 0.4592, 0.2096], ["Si", 0.4491, 0.1058, 0.6539], ["Si", 0.5087, 0.6986, 0.8179], ["O", 0.4155, 0.7959, 0.8433], ["B", 0.8199, 0.7976, 0.5302], ["B", 0.1159, 0.6041, 0.977], ["Si", 0.8934, 0.2666, 0.7019], ["O", 0.8247, 0.975, 0.8837], ["O", 0.5292, 0.9445, 0.1561], ["O", 0.3936, 0.2308, 0.6419], ["O", 0.9218, 0.5113, 0.1366], ["Si", 0.9504, 0.0107, 0.9223], ["O", 0.6924, 0.1541, 0.9238], ["N", 0.1977, 0.1574, 0.7175], ["Si", 0.0423, 0.2779, 0.1886], ["Si", 0.4337, 0.4966, 0.6835], ["O", 0.7914, 0.642, 0.2766], ["O", 0.1533, 0.4028, 0.8694], ["N", 0.6769, 0.4674, 0.1867], ["N", 0.0496, 0.301, 0.0479], ["Si", 0.1743, 0.0329, 0.2442], ["Si", 0.4316, 0.3035, 0.0548], ["O", 0.4563, 0.3605, 0.18], ["Si", 0.4974, 0.9085, 0.0272], ["Si", 0.6496, 0.8513, 0.6749], ["N", 0.2122, 0.6857, 0.4986], ["N", 0.5815, 0.1693, 0.6279], ["O", 0.6204, 0.7655, 0.7752], ["O", 0.4944, 0.7746, 0.0531], ["Si", 0.6832, 0.9953, 0.3897], ["O", 0.9507, 0.1308, 0.3935], ["Si", 0.3532, 0.8926, 0.7683], ["O", 0.3129, 0.3692, 0.367], ["Si", 0.7794, 0.5552, 0.1716], ["Si", 0.4692, 0.9218, 0.4925], ["N", 0.5474, 0.3265, 0.9873], ["O", 0.4957, 0.7541, 0.2841], ["O", 0.4716, 0.5952, 0.1345], ["O", 0.8018, 0.3043, 0.0263], ["O", 0.1071, 0.1636, 0.2466], ["Si", 0.6989, 0.0917, 0.6377], ["O", 0.7719, 0.8076, 0.6268], ["Si", 0.8199, 0.77, 0.3042], ["B", 0.1493, 0.9914, 0.4927], ["O", 0.5053, 0.3386, 0.4738], ["Si", 0.9225, 0.2589, 0.9757], ["N", 0.4487, 0.0066, 0.7621], ["Si", 0.4296, 0.6356, 0.2694], ["O", 0.723, 0.0254, 0.5157], ["O", 0.4087, 0.0285, 0.5498], ["N", 0.0779, 0.6312, 0.2702], ["O", 0.348, 0.4713, 0.7864], ["Si", 0.6753, 0.2914, 0.9558], ["O", 0.2344, 0.9416, 0.803], ["O", 0.7029, 0.3749, 0.8497], ["Si", 0.785, 0.9572, 0.1991], ["O", 0.9243, 0.0384, 0.1858], ["O", 0.2946, 0.3478, 0.033], ["O", 0.2026, 0.6063, 0.8997], ["N", 0.5869, 0.9574, 0.9235], ["Si", 0.1737, 0.0653, 0.817], ["N", 0.8668, 0.7875, 0.4345], ["O", 0.8375, 0.3929, 0.6813], ["N", 0.0182, 0.6621, 0.9838], ["B", 0.5604, 0.9869, 0.8089], ["O", 0.2166, 0.1022, 0.946], ["O", 0.809, 0.162, 0.6717], ["Si", 0.9879, 0.9163, 0.1451], ["O", 0.004, 0.2549, 0.6302], ["O", 0.0821, 0.0755, 0.5427], ["O", 0.8722, 0.5197, 0.8853], ["Si", 0.5118, 0.2927, 0.6023], ["O", 0.3675, 0.8439, 0.4485], ["Si", 0.9022, 0.5919, 0.997], ["Si", 0.1663, 0.3781, 0.0027], ["N", 0.6573, 0.9846, 0.7273], ["O", 0.9108, 0.252, 0.2207], ["N", 0.158, 0.4999, 0.4465], ["N", 0.0982, 0.388, 0.2585]]}, "structure_after_r2scan": {"lattice_angstrom": [[11.797, 0.102, -0.155], [0.102, 11.991, 0.272], [-0.155, 0.272, 11.901]], "sites_fractional": [["O", 0.1701, 0.5419, 0.6754], ["Si", 0.8812, 0.1362, 0.2784], ["Si", 0.2153, 0.5081, 0.8028], ["B", 0.4984, 0.6625, 0.0392], ["Si", 0.8207, 0.4098, 0.8105], ["O", 0.5196, 0.619, 0.9388], ["O", 0.2814, 0.0517, 0.1696], ["O", 0.0049, 0.9216, 0.0245], ["O", 0.0396, 0.0286, 0.8274], ["Si", 0.1761, 0.3794, 0.386], ["N", 0.9153, 0.2976, 0.836], ["Si", 0.2264, 0.5554, 0.5516], ["O", 0.9401, 0.1262, 0.9921], ["N", 0.889, 0.8482, 0.2137], ["Si", 0.7152, 0.024, 0.9529], ["Si", 0.2652, 0.8066, 0.5328], ["O", 0.1156, 0.9275, 0.2189], ["Si", 0.0901, 0.1509, 0.4096], ["N", 0.7061, 0.8673, 0.302], ["Si", 0.4172, 0.4354, 0.4328], ["N", 0.4861, 0.5173, 0.3326], ["N", 0.1429, 0.2637, 0.4698], ["N", 0.5421, 0.9662, 0.378], ["O", 0.1304, 0.5115, 0.0591], ["O", 0.159, 0.893, 0.5437], ["N", 0.7566, 0.0709, 0.2941], ["Si", 0.055, 0.5239, 0.1874], ["O", 0.5283, 0.3948, 0.6852], ["Si", 0.5587, 0.8718, 0.274], ["N", 0.3655, 0.5004, 0.5547], ["O", 0.7384, 0.9895, 0.0844], ["O", 0.3283, 0.8151, 0.6545], ["Si", 0.3183, 0.0737, 0.039], ["O", 0.5541, 0.8493, 0.5755], ["O", 0.2999, 0.6503, 0.29], ["O", 0.377, 0.9581, 0.0021], ["N", 0.1844, 0.0408, 0.3922], ["O", 0.7759, 0.6328, 0.0419], ["Si", 0.1767, 0.6286, 0.3572], ["Si", 0.1224, 0.2003, 0.6121], ["O", 0.4867, 0.6122, 0.7169], ["O", 0.4065, 0.1708, 0.0552], ["Si", 0.5439, 0.4608, 0.2104], ["Si", 0.4472, 0.1019, 0.65], ["Si", 0.5092, 0.6928, 0.8191], ["O", 0.4141, 0.7888, 0.8429], ["B", 0.8226, 0.7776, 0.5369], ["B", 0.1083, 0.6069, 0.9634], ["Si", 0.8894, 0.2673, 0.6986], ["O", 0.8274, 0.9782, 0.8899], ["O", 0.5351, 0.9401, 0.1562], ["O", 0.3903, 0.2276, 0.6375], ["O", 0.9183, 0.5138, 0.1302], ["Si", 0.9546, 0.0115, 0.9283], ["O", 0.6893, 0.1542, 0.9222], ["N", 0.1985, 0.1603, 0.722], ["Si", 0.0407, 0.2837, 0.1882], ["Si", 0.4336, 0.4932, 0.6866], ["O", 0.7917, 0.6456, 0.2661], ["O", 0.1481, 0.4072, 0.8669], ["N", 0.6774, 0.4706, 0.1858], ["N", 0.0482, 0.3055, 0.0468], ["Si", 0.1814, 0.0386, 0.2528], ["Si", 0.4324, 0.3045, 0.058], ["O", 0.4596, 0.3604, 0.182], ["Si", 0.502, 0.9069, 0.0281], ["Si", 0.6513, 0.8459, 0.6763], ["N", 0.2118, 0.6878, 0.4893], ["N", 0.581, 0.1644, 0.6304], ["O", 0.6215, 0.7593, 0.7789], ["O", 0.4996, 0.7728, 0.0528], ["Si", 0.6841, 0.9954, 0.3917], ["O", 0.9542, 0.132, 0.3937], ["Si", 0.3515, 0.8889, 0.7655], ["O", 0.3135, 0.3725, 0.3696], ["Si", 0.7771, 0.5596, 0.1649], ["Si", 0.4662, 0.9238, 0.4902], ["N", 0.546, 0.3269, 0.9882], ["O", 0.5003, 0.752, 0.2883], ["O", 0.4712, 0.596, 0.1375], ["O", 0.8014, 0.3006, 0.0223], ["O", 0.1116, 0.1695, 0.2486], ["Si", 0.7009, 0.0863, 0.6391], ["O", 0.7721, 0.7979, 0.6294], ["Si", 0.8249, 0.7647, 0.3109], ["B", 0.1504, 0.9945, 0.4979], ["O", 0.5099, 0.3403, 0.4785], ["Si", 0.9233, 0.2587, 0.9733], ["N", 0.4494, 0.9984, 0.7574], ["Si", 0.4321, 0.6371, 0.2706], ["O", 0.7244, 0.0234, 0.5176], ["O", 0.4078, 0.0316, 0.543], ["N", 0.0769, 0.6362, 0.2562], ["O", 0.3453, 0.4704, 0.7875], ["Si", 0.6721, 0.29, 0.9532], ["O", 0.2345, 0.9403, 0.8043], ["O", 0.6964, 0.3732, 0.8432], ["Si", 0.7887, 0.9586, 0.207], ["O", 0.9283, 0.0426, 0.1902], ["O", 0.2943, 0.353, 0.0347], ["O", 0.1973, 0.6087, 0.8896], ["N", 0.5907, 0.9545, 0.9242], ["Si", 0.1743, 0.064, 0.8205], ["N", 0.871, 0.7607, 0.4441], ["O", 0.8274, 0.3925, 0.6734], ["N", 0.0074, 0.6615, 0.9647], ["B", 0.5632, 0.9795, 0.8071], ["O", 0.2143, 0.0989, 0.9502], ["O", 0.8096, 0.1603, 0.6711], ["Si", 0.9944, 0.9207, 0.1578], ["O", 0.0002, 0.2584, 0.6272], ["O", 0.0854, 0.0785, 0.5472], ["O", 0.86, 0.5186, 0.8761], ["Si", 0.5111, 0.2893, 0.6072], ["O", 0.3616, 0.8505, 0.4457], ["Si", 0.8922, 0.5925, 0.9837], ["Si", 0.1639, 0.3826, 0.0017], ["N", 0.661, 0.9762, 0.7271], ["O", 0.9094, 0.2556, 0.2188], ["N", 0.1571, 0.5045, 0.4399], ["N", 0.0961, 0.3925, 0.2558]]}, "run_times": ["r²SCAN and HSE06 on the channel's crystal in our DFT code (8 atoms): 8 s on 16 vCPUs (Intel Xeon).", "melt, quench and vibrations of the glass with PET-MAD, 6 runs (121 atoms): 959 to 3,407 s each on 4 vCPUs (AMD EPYC, Intel Xeon).", "r²SCAN relaxation of the glass in our DFT code, 6 runs (121 atoms): 164 to 285 s each on 16 vCPUs (AMD EPYC, Intel Xeon).", "levels of the glass in our DFT code, once with HSE06 and twice with dielectric-dependent PBE0, 6 runs (121 atoms): 162 to 346 s each on 16 vCPUs (AMD EPYC, Intel Xeon).", "melt and quench of the insulator on the channel with PET-MAD, 10 runs (289 atoms): 600 to 1,843 s each on 16 vCPUs (Intel Xeon).", "r²SCAN relaxation of the stack in our DFT code, 10 runs (385 atoms): 162 to 666 s each on 16 vCPUs (AMD EPYC, Intel Xeon)."]}